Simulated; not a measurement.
{"material": "amorphous Er₁O₀.₉₁N₀.₃₉ on monolayer MoSe₂", "family": "amorphous insulators on monolayer channels", "design": {"channel": "MoSe2", "host": "Er", "guest": null, "share": 0.3, "nitrogen": 0.3}, "what": "one periodic stack of partly crystallised Er₁O₀.₉₁N₀.₃₉ and monolayer MoSe₂, with two interfaces", "formula": "Er51Mo12H8N21O49Se24", "method": "A stack is periodic, with one perfect trigonal prismatic sheet of 12 formula units between the two faces of a film of the insulator. The film was melted and quenched alone by the learned potential PET-MAD, with every mass set to 25 u, and four hydrogens on each face, which extra anions balance (two H₂O in an oxide). Restraints kept it within 21 Å, the anions apart, and each hydrogen on an anion near its face. That potential, with D3's dispersion, laid the sheet on the film and set the stack's height. Then r²SCAN+rVV10 relaxed its atoms for up to about eight steps at Γ, and r²SCAN at one other k-point lined up the sheet and the film's middle by the potentials at their atoms. The insulator's edges are medians over 6 cells of the glass alone, which PET-MAD quenched and r²SCAN relaxed. They are from PBE0 with 1/ε∞ of exact exchange, in one snapshot of PET-MAD's zero-point and 300 K vibrations. The sheet is cut from the 2H crystal, as r²SCAN+rVV10 relaxes that. Its edges are the free sheet's in HSE06, each moved as spin–orbit coupling moves r²SCAN's. The code is our DFT code, but for the crystal, the spin–orbit shifts and the glass's ε∞, which are VASP's.", "check_against_measurements": {"summary": "This method failed its check, against 20 barriers for holes by photoemission on MoS₂ and WS₂ of one or more layers. A change of insulator was 1.31 eV off (root mean square), where 0.5 was allowed and predicting no change gives 1.28. The values were 1.0 eV off, and the worst, one each of TiO₂ and ZnO, 2.5 eV. Three changes of channel on silica were 0.95 eV off, against 0.57. Six conduction edges by internal photoemission were from 0.4 eV too low to 1.4 eV too high. These figures are from before hydrogen was tethered to the anions in the melt. The channel's gap, which the barrier for electrons subtracts, is unchecked, as are the density, the permittivity and the bonds.", "properties": {}}, "known_limit": "Where our DFT code holds a lanthanide's 4f shell in the core, it uses pslibrary's PAW files with an added f projector. That projector was set by agreement with VASP, so a repeat in VASP isn't wholly independent.", "caveats": ["The barriers rest on the dipoles of the film's faces, which the potential and the assumed amount of hydrogen set, and the standard errors leave that out. The potential feels no long-range field, and nothing keeps a film unpolarised. So a stack's barriers are for the film's middle, between faces whose own can differ by 2 eV. An insulator that is grown on a sheet may meet it quite differently, and its screening of the sheet's gap isn't included.", "A stack has a gap if r²SCAN gives it over 0.3 eV at its one k-point. The others are averaged in, and the mean is unsound if they are the majority.", "The learned potential treated Er as Y. DFT has Er with its 4f shell in the core, so the edges leave out any 4f levels.", "By our own rule, a cell is partly crystallised if its cations' strongest Bragg peak is over half a perfect crystal's. Glassy ones have 0.15 to 0.4 of it, and some lie between.", "The hybrid's gaps of these glasses can miss those of real films by about 2 eV either way. Silica's is 9.9 eV against a measured 8.9 (Afanas'ev and Stesmans, 2000).", "The quick quench leaves defects in some films, such as molecules of water, or silicon with under four anions."], "this_stack": {"electron_barrier_ev": null, "hole_barrier_ev": null, "r2scan_gap_at_one_k_point_ev": 0.096}, "mean_of_all_stacks": {"electron_barrier_ev": null, "hole_barrier_ev": null, "percent_with_a_gap": 25.0}, "partly_crystallised": true, "strongest_bragg_peak_of_the_cations": 0.624, "closest_pair_across_without_hydrogen": {"atoms": "Se–N", "angstrom": 3.09}, "hydrogens_on_no_anion": 0, "oxygens_with_two_or_more_hydrogens": 0, "quench_ps": 15.3, "structure_from_learned_potential": {"lattice_angstrom": [[11.46, 0.0, 0.0], [-5.73, 9.924, 0.0], [0.0, 0.0, 24.9]], "sites_fractional": [["Mo", 0.1522, 0.661, 0.0539], ["Se", 0.8175, 0.3282, 0.9858], ["Se", 0.8193, 0.3266, 0.1187], ["Mo", 0.3195, 0.9952, 0.0549], ["Se", 0.9868, 0.6627, 0.9869], ["Se", 0.9853, 0.6622, 0.1198], ["Mo", 0.1534, 0.1602, 0.0534], ["Se", 0.8203, 0.8265, 0.9855], ["Se", 0.8184, 0.8287, 0.1174], ["Mo", 0.3204, 0.4962, 0.0542], ["Se", 0.9834, 0.1583, 0.9876], ["Se", 0.9804, 0.1564, 0.1158], ["Mo", 0.4856, 0.8281, 0.0536], ["Se", 0.1541, 0.495, 0.9871], ["Se", 0.1503, 0.4925, 0.1198], ["Mo", 0.4881, 0.3287, 0.0546], ["Se", 0.1562, 0.996, 0.9875], ["Se", 0.1519, 0.9951, 0.1213], ["Mo", 0.6518, 0.6607, 0.0524], ["Se", 0.3244, 0.3314, 0.9891], ["Se", 0.3179, 0.3272, 0.1203], ["Mo", 0.8136, 0.9906, 0.0514], ["Se", 0.4847, 0.6618, 0.9869], ["Se", 0.4875, 0.6623, 0.1203], ["Mo", 0.6516, 0.1605, 0.0531], ["Se", 0.3178, 0.8285, 0.9878], ["Se", 0.319, 0.8269, 0.1207], ["Mo", 0.8192, 0.495, 0.0529], ["Se", 0.4846, 0.1614, 0.988], ["Se", 0.4873, 0.1617, 0.121], ["Mo", 0.9878, 0.8298, 0.0531], ["Se", 0.6521, 0.4933, 0.9865], ["Se", 0.6549, 0.4971, 0.1199], ["Mo", 0.9846, 0.3278, 0.052], ["Se", 0.6484, 0.9934, 0.9856], ["Se", 0.6519, 0.9943, 0.12], ["O", 0.0445, 0.704, 0.7738], ["Er", 0.0451, 0.9144, 0.5248], ["O", 0.3753, 0.8888, 0.4368], ["O", 0.2478, 0.966, 0.7863], ["Er", 0.6145, 0.6677, 0.279], ["Er", 0.7211, 0.2272, 0.5267], ["Er", 0.2581, 0.9915, 0.2934], ["Er", 0.1459, 0.1251, 0.3937], ["O", 0.8167, 0.1185, 0.2925], ["Er", 0.289, 0.1197, 0.8464], ["N", 0.0759, 0.2617, 0.4184], ["Er", 0.6965, 0.2912, 0.7225], ["N", 0.8367, 0.8066, 0.2532], ["O", 0.9271, 0.9933, 0.3678], ["Er", 0.8137, 0.7648, 0.3987], ["Er", 0.1462, 0.4452, 0.6247], ["N", 0.7056, 0.5599, 0.4321], ["O", 0.6807, 0.2544, 0.6276], ["Er", 0.5218, 0.773, 0.8544], ["N", 0.2716, 0.7047, 0.3577], ["Er", 0.1508, 0.7887, 0.8485], ["O", 0.3708, 0.2615, 0.6237], ["O", 0.6385, 0.3017, 0.3802], ["Er", 0.8318, 0.4729, 0.4096], ["O", 0.5852, 0.4416, 0.709], ["O", 0.9017, 0.2197, 0.8585], ["O", 0.4808, 0.1417, 0.7143], ["N", 0.37, 0.8623, 0.6805], ["Er", 0.0606, 0.5647, 0.5196], ["O", 0.2508, 0.9997, 0.3809], ["O", 0.2929, 0.0055, 0.5827], ["N", 0.8132, 0.1243, 0.4808], ["N", 0.7541, 0.4089, 0.7995], ["O", 0.3361, 0.7374, 0.5704], ["Er", 0.4786, 0.0767, 0.6328], ["Er", 0.4399, 0.9674, 0.7707], ["O", 0.1628, 0.224, 0.8851], ["O", 0.6228, 0.7247, 0.5834], ["O", 0.0601, 0.24, 0.6617], ["Er", 0.8146, 0.7935, 0.6435], ["Er", 0.4085, 0.9165, 0.5186], ["Er", 0.5641, 0.3315, 0.3058], ["O", 0.9303, 0.3075, 0.5768], ["Er", 0.7349, 0.9329, 0.7582], ["O", 0.3476, 0.8081, 0.8409], ["N", 0.8335, 0.4641, 0.5202], ["O", 0.5314, 0.8063, 0.4861], ["N", 0.5198, 0.7866, 0.767], ["O", 0.1748, 0.1217, 0.4917], ["Er", 0.4967, 0.4842, 0.4126], ["O", 0.0538, 0.5599, 0.4343], ["O", 0.4723, 0.4513, 0.2407], ["O", 0.0402, 0.5663, 0.8686], ["O", 0.4848, 0.1242, 0.8446], ["N", 0.8512, 0.8166, 0.4864], ["N", 0.5288, 0.5742, 0.8457], ["O", 0.8048, 0.7641, 0.7365], ["Er", 0.8484, 0.4633, 0.6175], ["O", 0.9205, 0.3592, 0.3571], ["Er", 0.3993, 0.5995, 0.5212], ["Er", 0.4843, 0.0944, 0.4026], ["O", 0.731, 0.917, 0.8512], ["N", 0.5066, 0.1464, 0.495], ["N", 0.3692, 0.5623, 0.6546], ["O", 0.1379, 0.787, 0.5071], ["Er", 0.9598, 0.3375, 0.2726], ["Er", 0.3834, 0.225, 0.5302], ["O", 0.0677, 0.5855, 0.6116], ["N", 0.1746, 0.4606, 0.7773], ["N", 0.0545, 0.2211, 0.2292], ["Er", 0.274, 0.683, 0.274], ["O", 0.3603, 0.5606, 0.4336], ["Er", 0.8513, 0.1465, 0.3911], ["Er", 0.7357, 0.9154, 0.5197], ["Er", 0.5981, 0.005, 0.2872], ["N", 0.1804, 0.464, 0.2926], ["Er", 0.1905, 0.8, 0.6259], ["Er", 0.3284, 0.6478, 0.7315], ["N", 0.942, 0.028, 0.577], ["N", 0.3017, 0.281, 0.7931], ["O", 0.5019, 0.7865, 0.2697], ["O", 0.9589, 0.0412, 0.7803], ["Er", 0.8526, 0.1282, 0.6265], ["Er", 0.1542, 0.4748, 0.3851], ["Er", 0.0451, 0.894, 0.7443], ["O", 0.9078, 0.4084, 0.6985], ["Er", 0.515, 0.4934, 0.6231], ["Er", 0.1377, 0.0896, 0.6284], ["Er", 0.699, 0.2244, 0.8472], ["Er", 0.9428, 0.0295, 0.8668], ["Er", 0.386, 0.2585, 0.7178], ["O", 0.6105, 0.0016, 0.3731], ["Er", 0.1008, 0.2399, 0.7488], ["Er", 0.6786, 0.5632, 0.7794], ["O", 0.7104, 0.5477, 0.3033], ["Er", 0.7227, 0.5878, 0.5186], ["Er", 0.0348, 0.2287, 0.507], ["Er", 0.9239, 0.6686, 0.2795], ["O", 0.1801, 0.4479, 0.5372], ["O", 0.7456, 0.583, 0.6141], ["O", 0.3894, 0.334, 0.3479], ["N", 0.0366, 0.8666, 0.6492], ["O", 0.159, 0.1126, 0.3011], ["O", 0.6828, 0.1147, 0.7698], ["N", 0.4769, 0.1065, 0.2912], ["Er", 0.4707, 0.7796, 0.3989], ["Er", 0.5076, 0.8011, 0.6321], ["Er", 0.9457, 0.0295, 0.277], ["Er", 0.2566, 0.3293, 0.2729], ["O", 0.0739, 0.937, 0.8626], ["O", 0.1697, 0.1064, 0.7107], ["O", 0.7311, 0.9323, 0.6694], ["Er", 0.9854, 0.4959, 0.7813], ["O", 0.1483, 0.7846, 0.2626], ["Er", 0.2973, 0.4294, 0.8414], ["N", 0.4862, 0.4555, 0.5253], ["O", 0.6018, 0.0029, 0.5811], ["O", 0.8849, 0.4712, 0.2392], ["O", 0.601, 0.6927, 0.3651], ["Er", 0.1648, 0.778, 0.4087], ["O", 0.9577, 0.7014, 0.3667], ["H", 0.8536, 0.4581, 0.2025], ["H", 0.0775, 0.2713, 0.1936], ["H", 0.4904, 0.4472, 0.2031], ["H", 0.8416, 0.8132, 0.212], ["H", 0.0577, 0.533, 0.9013], ["H", 0.5575, 0.548, 0.8808], ["H", 0.155, 0.2277, 0.9235], ["H", 0.9718, 0.2946, 0.8774]]}, "structure_after_r2scan": {"lattice_angstrom": [[11.46, 0.0, 0.0], [-5.73, 9.924, 0.0], [0.0, 0.0, 24.9]], "sites_fractional": [["Mo", 0.1354, 0.6994, 0.0535], ["Se", 0.8019, 0.3654, 0.9857], ["Se", 0.801, 0.3646, 0.1189], ["Mo", 0.3021, 0.0328, 0.0542], ["Se", 0.9701, 0.7006, 0.9864], ["Se", 0.9688, 0.6986, 0.1205], ["Mo", 0.1351, 0.1988, 0.0547], ["Se", 0.8051, 0.8667, 0.9858], ["Se", 0.8012, 0.8661, 0.1192], ["Mo", 0.3035, 0.534, 0.0539], ["Se", 0.9701, 0.1981, 0.987], ["Se", 0.9653, 0.1966, 0.1198], ["Mo", 0.4684, 0.8659, 0.0525], ["Se", 0.1365, 0.5322, 0.9873], ["Se", 0.1348, 0.5314, 0.1203], ["Mo", 0.4705, 0.3663, 0.0539], ["Se", 0.1361, 0.0331, 0.988], ["Se", 0.135, 0.0325, 0.1218], ["Mo", 0.6356, 0.6989, 0.0521], ["Se", 0.3044, 0.3679, 0.9883], ["Se", 0.3025, 0.3664, 0.1207], ["Mo", 0.8014, 0.0325, 0.0523], ["Se", 0.4684, 0.6991, 0.9857], ["Se", 0.4707, 0.7008, 0.1197], ["Mo", 0.6343, 0.1981, 0.0526], ["Se", 0.3005, 0.8665, 0.9864], ["Se", 0.3029, 0.8652, 0.1204], ["Mo", 0.8029, 0.5333, 0.0527], ["Se", 0.4669, 0.1989, 0.9865], ["Se", 0.4701, 0.1994, 0.1206], ["Mo", 0.97, 0.8659, 0.0539], ["Se", 0.6357, 0.5314, 0.986], ["Se", 0.6378, 0.5347, 0.1197], ["Mo", 0.9681, 0.364, 0.0528], ["Se", 0.6347, 0.0322, 0.9852], ["Se", 0.6347, 0.032, 0.1195], ["O", 0.0464, 0.6944, 0.7669], ["Er", 0.0435, 0.8954, 0.528], ["O", 0.3804, 0.8756, 0.4389], ["O", 0.2474, 0.9538, 0.7804], ["Er", 0.6206, 0.6588, 0.2846], ["Er", 0.7282, 0.2159, 0.529], ["Er", 0.267, 0.9879, 0.3019], ["Er", 0.1344, 0.0963, 0.4009], ["O", 0.8247, 0.1124, 0.2973], ["Er", 0.2876, 0.1054, 0.839], ["N", 0.0853, 0.2498, 0.421], ["Er", 0.6965, 0.2808, 0.7178], ["N", 0.8467, 0.8059, 0.2617], ["O", 0.9255, 0.9803, 0.3726], ["Er", 0.8147, 0.7459, 0.4017], ["Er", 0.1456, 0.4295, 0.6226], ["N", 0.7057, 0.5394, 0.4306], ["O", 0.6803, 0.2509, 0.6242], ["Er", 0.5219, 0.7562, 0.8434], ["N", 0.2755, 0.6938, 0.3624], ["Er", 0.1553, 0.7822, 0.8398], ["O", 0.3736, 0.254, 0.6209], ["O", 0.6616, 0.281, 0.3856], ["Er", 0.8409, 0.4588, 0.4177], ["O", 0.5854, 0.4287, 0.7056], ["O", 0.8765, 0.1845, 0.8637], ["O", 0.4814, 0.1302, 0.7107], ["N", 0.373, 0.8508, 0.6776], ["Er", 0.0661, 0.5519, 0.5213], ["O", 0.2581, 0.9899, 0.3875], ["O", 0.3045, 0.0007, 0.5825], ["N", 0.8217, 0.1132, 0.4836], ["N", 0.7555, 0.3981, 0.7941], ["O", 0.3463, 0.7322, 0.5697], ["Er", 0.4848, 0.0655, 0.6305], ["Er", 0.4399, 0.9538, 0.764], ["O", 0.1567, 0.2148, 0.8796], ["O", 0.6233, 0.7128, 0.5828], ["O", 0.0645, 0.2254, 0.657], ["Er", 0.8188, 0.784, 0.6378], ["Er", 0.4271, 0.9091, 0.5189], ["Er", 0.5818, 0.3246, 0.3185], ["O", 0.9333, 0.2948, 0.5774], ["Er", 0.7395, 0.9129, 0.7528], ["O", 0.3511, 0.7994, 0.8338], ["N", 0.8392, 0.4517, 0.5181], ["O", 0.5392, 0.7979, 0.4875], ["N", 0.5227, 0.7714, 0.7588], ["O", 0.1737, 0.1048, 0.498], ["Er", 0.497, 0.4768, 0.4191], ["O", 0.0636, 0.5533, 0.4374], ["O", 0.4615, 0.4647, 0.2437], ["O", 0.0392, 0.565, 0.8625], ["O", 0.4813, 0.1147, 0.841], ["N", 0.8529, 0.7979, 0.4879], ["N", 0.5231, 0.5567, 0.8365], ["O", 0.8104, 0.7543, 0.7306], ["Er", 0.8531, 0.4553, 0.6158], ["O", 0.9342, 0.3504, 0.3634], ["Er", 0.4041, 0.5924, 0.5241], ["Er", 0.4918, 0.0809, 0.4072], ["O", 0.7327, 0.8914, 0.8443], ["N", 0.5154, 0.1359, 0.4973], ["N", 0.3715, 0.551, 0.6504], ["O", 0.1397, 0.7711, 0.5135], ["Er", 0.9738, 0.3317, 0.2813], ["Er", 0.388, 0.2117, 0.5309], ["O", 0.074, 0.5729, 0.6119], ["N", 0.1723, 0.4455, 0.7717], ["N", 0.0709, 0.2155, 0.2353], ["Er", 0.2803, 0.6758, 0.2804], ["O", 0.3637, 0.5562, 0.4378], ["Er", 0.8574, 0.1383, 0.3951], ["Er", 0.7432, 0.9024, 0.5195], ["Er", 0.6063, 0.9975, 0.2942], ["N", 0.1916, 0.4567, 0.3003], ["Er", 0.2002, 0.7892, 0.6186], ["Er", 0.3287, 0.6337, 0.7246], ["N", 0.9391, 0.0054, 0.5775], ["N", 0.297, 0.2628, 0.7862], ["O", 0.5064, 0.7803, 0.2775], ["O", 0.9618, 0.0322, 0.7764], ["Er", 0.8592, 0.1114, 0.624], ["Er", 0.161, 0.4648, 0.3916], ["Er", 0.0491, 0.8779, 0.7339], ["O", 0.9055, 0.3986, 0.6955], ["Er", 0.5195, 0.484, 0.6204], ["Er", 0.1437, 0.0767, 0.6237], ["Er", 0.6933, 0.2089, 0.8391], ["Er", 0.9432, 0.0147, 0.86], ["Er", 0.3881, 0.2459, 0.7117], ["O", 0.6157, 0.9886, 0.3778], ["Er", 0.1042, 0.2244, 0.7421], ["Er", 0.6815, 0.5512, 0.7733], ["O", 0.7173, 0.5327, 0.2962], ["Er", 0.7244, 0.57, 0.517], ["Er", 0.0408, 0.2173, 0.5084], ["Er", 0.9352, 0.6656, 0.2854], ["O", 0.1835, 0.4384, 0.5369], ["O", 0.7492, 0.5726, 0.6114], ["O", 0.4131, 0.3352, 0.3526], ["N", 0.0417, 0.8523, 0.6415], ["O", 0.1653, 0.1048, 0.311], ["O", 0.6776, 0.1018, 0.7653], ["N", 0.4854, 0.0998, 0.2983], ["Er", 0.4764, 0.7682, 0.4018], ["Er", 0.5162, 0.7934, 0.6319], ["Er", 0.9554, 0.026, 0.2843], ["Er", 0.2693, 0.3229, 0.2848], ["O", 0.0827, 0.9288, 0.8626], ["O", 0.1718, 0.0912, 0.705], ["O", 0.7349, 0.9189, 0.6665], ["Er", 0.9852, 0.488, 0.7753], ["O", 0.1608, 0.7843, 0.2708], ["Er", 0.2943, 0.411, 0.8328], ["N", 0.489, 0.4441, 0.5238], ["O", 0.6117, 0.9946, 0.5818], ["O", 0.9336, 0.4847, 0.2452], ["O", 0.6049, 0.6786, 0.3692], ["Er", 0.1706, 0.7673, 0.4133], ["O", 0.9641, 0.6941, 0.3706], ["H", 0.8842, 0.4618, 0.2118], ["H", 0.1042, 0.285, 0.205], ["H", 0.484, 0.4549, 0.2073], ["H", 0.8479, 0.8066, 0.2203], ["H", 0.0735, 0.53, 0.8894], ["H", 0.5522, 0.5307, 0.8717], ["H", 0.1505, 0.2268, 0.9177], ["H", 0.9534, 0.2668, 0.8765]]}, "definitions": "The barrier for holes is the channel's valence edge less the insulator's, and that for electrons is the insulator's conduction edge less the channel's. By our own rule, the glass's valence edge passes over one filled level for every 20 anions, which in oxides usually puts it 0.2 to 0.7 eV under the highest, and with nitrogen can put it further. Its conduction edge passes over up to as many empty levels that are spread over fewer than ten atoms.", "notes_on_the_results": {"why_null": "Most of this design's stacks have no gap, so charge can cross their interfaces and pin the line-up. The mean barriers are left null, as are those of each stack with no gap."}, "run_times": ["r²SCAN and HSE06 on the channel in our DFT code, 2 runs (3 to 12 atoms): 10 to 58 s each on 16 vCPUs (AMD EPYC).", "melt, quench and vibrations of the glass with PET-MAD, 6 runs (99 atoms): 1,935 to 2,659 s each on 4 vCPUs (AMD EPYC).", "r²SCAN relaxation of the glass in our DFT code, 6 runs (99 atoms): 198 to 2,080 s each on 16 vCPUs (AMD EPYC, Intel Xeon).", "levels of the glass in our DFT code, once with HSE06 and twice with dielectric-dependent PBE0, 6 runs (99 atoms): 238 to 650 s each on 16 vCPUs (AMD EPYC, Intel Xeon).", "melt and quench of the film with PET-MAD, 16 runs (129 atoms): 1,368 to 2,570 s each on 4 vCPUs (AMD EPYC, Intel Xeon).", "relaxation of the sheet on the film with PET-MAD and D3, 16 runs (165 atoms): 214 to 756 s each on 4 vCPUs (AMD EPYC).", "r²SCAN+rVV10 relaxation of the stack in our DFT code, 16 runs (165 atoms): 118 to 369 s each on 16 vCPUs (AMD EPYC, Intel Xeon)."]}